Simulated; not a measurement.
{"formula": "CsK2SbI6", "space_group": "R3", "property": "electric field gradients and quadrupole couplings", "method": {"name": "r²SCAN+rVV10", "program": "dft", "known_error": "In our tests on 74 crystals, 83 quadrupole couplings of various elements lay typically 10% from the measured ones, and within 25% four times in five, though small ones can be far off."}, "notes": ["The gradients are for atoms at rest. Vzz is the tensor's principal value of largest size. A coupling is the size of eQVzz/h, for the isotope's tabulated quadrupole moment Q (Stone, IAEA, INDC(NDS)-0833, 2021). A site's number counts its element's sites in the structure's order.", "Spin–orbit coupling is left out, which can move the gradients at and beside Sb and I. In our tests it moved some heavy elements' by next to nothing, and Bi's in Bi₂Se₃ by over half.", "The remaining notes are on the crystal's structure and ground state.", "The gap of a halide in r²SCAN+rVV10 is typically 25 to 35% too narrow, by our tests.", "With spin–orbit coupling a gap in r²SCAN+rVV10 is usually too narrow, so it needn't be nearer the real one than the gap without."], "structure": {"cell": {"a": 8.696, "c": 22.39}, "sites": [["Cs", "3a", 0, 0, 0], ["K", "3a", 0, 0, 0.1967], ["K", "3a", 0, 0, 0.7243], ["Sb", "3a", 0, 0, 0.5236], ["I", "9b", 0.0533, 0.3658, 0.1123], ["I", "9b", 0.081, 0.7056, 0.273]], "relaxed_in": "r²SCAN+rVV10", "starting_structure": "a calculated one from the Alexandria database"}, "values": {"sites": {"Cs": {"Vzz_1e21_V_per_m2": 3.43, "asymmetry": 0.0, "isotope": "133Cs", "quadrupole_coupling_size_MHz": 0.285, "highest_NQR_line_MHz": 0.061}, "K1": {"Vzz_1e21_V_per_m2": 0.82, "asymmetry": 0.0, "isotope": "39K", "quadrupole_coupling_size_MHz": 1.19, "highest_NQR_line_MHz": 0.596}, "K2": {"Vzz_1e21_V_per_m2": 0.28, "asymmetry": 0.0, "isotope": "39K", "quadrupole_coupling_size_MHz": 0.413, "highest_NQR_line_MHz": 0.206}, "Sb": {"Vzz_1e21_V_per_m2": -0.4, "asymmetry": 0.0, "isotope": "121Sb", "quadrupole_coupling_size_MHz": 5.31, "highest_NQR_line_MHz": 1.59}, "I1": {"Vzz_1e21_V_per_m2": 37.5, "asymmetry": 0.17, "Vzz_axis": "towards a neighbouring Sb", "isotope": "127I", "quadrupole_coupling_size_MHz": 624, "highest_NQR_line_MHz": 186}, "I2": {"Vzz_1e21_V_per_m2": 40.9, "asymmetry": 0.11, "Vzz_axis": "towards a neighbouring Sb", "isotope": "127I", "quadrupole_coupling_size_MHz": 680, "highest_NQR_line_MHz": 203}}}, "ground_state": {"method": "r²SCAN+rVV10", "program": "dft", "energy_above_hull_meV_per_atom": 77, "magnetic_order": "none"}, "notes_on_the_results": {"notes": ["By Löwdin's projections, I1's p orbital along the axis of Vzz holds 1.62 electrons, and the two across it 1.92 each on average; I2's p orbital along the axis of Vzz holds 1.59 electrons, and the two across it 1.91 each on average. These counts move charge from anions to cations, so they compare only between sites with like neighbours, and to about 0.03 electron. In our tests such counts followed large changes of a gradient, but not always those of about 10%."]}, "run_times": {"this_property": ["r²SCAN+rVV10 single point with electric field gradients (10 atoms, 98 k-points): 28 s on 4 vCPUs (AMD EPYC).", "r²SCAN+rVV10 single point (10 atoms, 98 k-points): 35 s on 4 vCPUs (AMD EPYC).", "Together these used 4.2 vCPU-minutes."]}}